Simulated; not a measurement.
{"material": "amorphous Si₇₂Al₂₃Ge₅ oxide", "family": "silicate glasses and oxynitrides", "design": {"base": "Si", "second": "Ge", "second_percent": 5, "third": "Al", "third_percent": 23, "fourth": null, "fourth_percent": 0, "nitrogen": 0}, "nominal_atomic_percent": {"Al": 7.97, "Ge": 1.73, "O": 65.34, "Si": 24.96}, "method": "The learned potential PET-MAD-S 1.6 cooled 6 melts of about 100 atoms (starting temperature 4000 to 4400 K) at 88 to 98 K/ps, with its pressure corrected to DFT's, to 45% of their starting temperature, and then to 300 K in a few ps. r²SCAN+rVV10 then relaxed each glass's atoms and volume at 0 K. Springs kept the hot anions from pairing. So fast a quench leaves more disorder than a real glass has, and the composition may really crystallise or unmix. VASP then calculated the cells in r²SCAN+rVV10 at one k-point, without spin. A cell counts as relaxed if no force is over 0.15 eV/Å. A learned potential proposes how the ions follow a strain or a field, and directions in which it slides are pinned. That can leave one cell's modulus a fifth too high. The moduli are Voigt's averages, an upper bound. Neighbours are counted within 1.32 times the cation's usual distance to its three nearest anions, and their means are over the cations. The mean bond length averages each kind of bond's median. The formation energy is from the elements' crystals and molecules, whose runs had their own cutoff and k-meshes, with no correction. The electrons' responses are plain r²SCAN's. The spectrum is of independent electrons on a finer mesh, with the empty bands raised by HSE06's shift. Tauc's line is fitted where α is 30,000 to 200,000 per cm, and no gap is given where it ends well below the cells' lowest transitions. The index is at 633 nm, from ε∞ in a finite field, with that spectrum's dispersion.", "check_against_measurements": {"summary": "Against measurements on dense films and bulk glasses of oxides and oxynitrides, this method's mean error, and its root-mean-square error in a change, were: density 1% low and 5% (45 cases); Young's modulus 18% low and 21% (29 cases); index 1% high and 3% (34 cases); dielectric constant κ 3% low and 37% (76 cases); Tauc gap 13% low and 23% (31 cases, and 1 with no value). Over amorphous materials of all sorts, they were 1% high and 2% for 50 bond lengths, and 1% high and 13% for 53 coordination numbers. No formation energy or thermal conductivity was compared.", "properties": {"density": {"bar": "met", "least_change_taken_as_resolved": "12%"}, "Young's modulus": {"bar": "missed, with an error in a change of 21% (23% among films), against a bar of 11% and 64% for predicting no change", "least_change_taken_as_resolved": "26%"}, "refractive index": {"bar": "missed, with an error in a change of 4.1% among films, against a bar of 3.5% and 19% for predicting no change", "least_change_taken_as_resolved": "7%"}, "dielectric constant κ": {"bar": "missed, with an error in a change of 37% (45% among films), against a bar of 15% and 90% for predicting no change", "least_change_taken_as_resolved": "57%"}, "Tauc gap": {"bar": "missed, with an error in a change of 23%, against a bar of 9% and 39% for predicting no change", "least_change_taken_as_resolved": "26%"}, "mean bond length": {"bar": "missed, with an error in a change of 2.7% among films, against a bar of 2% and 22% for predicting no change", "least_change_taken_as_resolved": "4%"}, "mean coordination number": {"bar": "missed, with an error in a change of 13% (15% among films), against a bar of 10% and 69% for predicting no change", "least_change_taken_as_resolved": "17%"}}}, "density_g_per_cm3": {"mean": 2.382, "standard_error": 0.034, "cells": 6}, "youngs_modulus_gpa": {"mean": 67.533, "standard_error": 2.917, "cells": 6}, "refractive_index": {"mean": 1.506, "standard_error": 0.008, "cells": 4}, "static_dielectric_constant": {"mean": 4.652, "standard_error": 0.236, "cells": 4}, "tauc_gap_ev": {"mean": 6.088, "standard_error": 0.097, "cells": 4}, "mean_coordination": {"mean": 4.033, "standard_error": 0.025, "cells": 6}, "mean_bond_length_angstrom": {"mean": 1.659, "standard_error": 0.003, "cells": 6}, "formation_energy_ev_per_atom": {"mean": -2.914, "standard_error": 0.01, "cells": 6}, "reuss_lower_bound_on_youngs_modulus_gpa": 59.291, "neighbours": {"Al": {"O": {"number": 4.104, "median_distance_angstrom": 1.76}}, "Ge": {"O": {"number": 4.091, "median_distance_angstrom": 1.755}}, "O": {"Al": {"number": 0.5, "median_distance_angstrom": 1.76}, "Ge": {"number": 0.114, "median_distance_angstrom": 1.755}, "Si": {"number": 1.525, "median_distance_angstrom": 1.619}}, "Si": {"O": {"number": 4.007, "median_distance_angstrom": 1.619}}}, "spectrum": {"note": "Near and below the gap it includes the defect states that so fast a quench leaves.", "photon_energy_ev": [5.1, 5.6, 6.1, 6.6, 7.1, 7.6, 8.1, 8.6, 9.1], "epsilon_2": [0.016, 0.019, 0.035, 0.07, 0.108, 0.211, 0.288, 0.388, 0.563]}, "notes_on_the_results": {"remarks": ["HSE06's highest filled and lowest empty levels at Γ, which may be a defect's, lie 3.32, 5.49, 5.70, 6.09 eV apart in the cells. It puts the six levels on each side of the gap 1.21 eV further apart, on average, than r²SCAN does.", "Tauc's line is fitted to the cells' mean r²SCAN spectrum of independent electrons, raised by that much, where α is 30,000 to 200,000 cm⁻¹. α first reaches 10,000 cm⁻¹ at 6.50 eV and 100,000 cm⁻¹ at 8.65 eV.", "The cells' own indices are 1.501, 1.503, 1.529, 1.492, and those cells' mean density is 2.417 g/cm³."]}, "run_times": ["melt and quench on the learned potential PET-MAD-S 1.6 (with VASP's single points, to correct its pressure), 6 runs (98 to 101 atoms): 7,465 to 9,747 s each on 4 vCPUs (AMD EPYC).", "r²SCAN+rVV10 relaxation in VASP, 6 runs (98 to 101 atoms): 456 to 2,684 s each on 16 vCPUs (AMD EPYC, Intel Xeon).", "r²SCAN response to a field in VASP, 4 runs (98 to 101 atoms): 985 to 1,857 s each on 16 vCPUs (AMD EPYC, Intel Xeon).", "r²SCAN response to a field in VASP (again, by damped steps, as the Born charges had missed their sum rule), 3 runs (98 to 101 atoms): 1,079 to 2,150 s each on 16 vCPUs (AMD EPYC, Intel Xeon).", "r²SCAN+rVV10 force constants in VASP, 4 runs (98 to 101 atoms): 909 to 1,466 s each on 16 vCPUs (AMD EPYC).", "r²SCAN+rVV10 elastic constants in VASP, 6 runs (98 to 101 atoms): 1,440 to 21,163 s each on 16 vCPUs (AMD EPYC, Intel Xeon).", "HSE06 levels in VASP, 4 runs (98 to 101 atoms): 104 to 380 s each on 16 vCPUs (AMD EPYC, Intel Xeon).", "r²SCAN optical spectrum in VASP, 4 runs (98 to 101 atoms): 369 to 807 s each on 16 vCPUs (AMD EPYC, Intel Xeon)."]}